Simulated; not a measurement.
{"formula": "Pd2PtAu", "space_group": "R-3m", "property": "magnetic ground state among collinear orders", "method": {"name": "r²SCAN", "program": "dft", "known_error": "On metals with no moment on V to Ni or in an f shell in our tests, it told rightly whether a magnet has a net moment or is an antiferromagnet in 4 of 7, gave moments to 7 of 18 that have no magnetic order, and made weak magnets' moments several times too large. Its competing phases and elements may have used any of our builds. Put on one zero, their energies agreed within 0.13 meV per atom in nine of ten, but about one magnetic run in fifty ended in another state."}, "notes": ["The moments are spins alone, and a site's is that within a sphere whose radius is about 0.4 of its atom's shortest bond.", "The values with spin–orbit coupling rest on a further run, with no atom moved and the spins started along c. All the others leave it out."], "caution": "Some of these results are doubtful; see the notes after them.", "structure": {"cell": {"a": 2.803, "c": 27.582}, "sites": [["Pd", "6c", 0, 0, 0.2516], ["Pt", "3a", 0, 0, 0], ["Au", "3b", 0, 0, 0.5]], "relaxed_in": "r²SCAN", "starting_structure": "a calculated one from the Alexandria database"}, "values": {"magnetic_order": "ferromagnetic", "kind_of_order_is_decided_in_this_method": false, "net_moment_μB_per_formula_unit": 0.97, "magnetisation_T": 0.18, "site_moments_μB": {"Pd": 0.3, "Pt": 0.4}, "spin_polarisation_at_fermi_level_percent": -43, "with_spin_orbit": {"sizes_of_spin_moments_μB": {"Pd": 0.0, "Pt": 0.0}, "net_spin_moment_μB_per_formula_unit": 0.0}, "without_it_on_the_same_k_points": {"sizes_of_spin_moments_μB": {"Pd": 0.24, "Pt": 0.27}, "net_spin_moment_μB_per_formula_unit": 0.73}, "list_of_orders": [{"order": "parallel spins", "energy_meV_per_magnetic_atom": 0}, {"order": "spins opposed in all of the Pd–Pd pairs at 4.96 Å", "energy_meV_per_magnetic_atom": 0.6}, {"order": "no moments", "energy_meV_per_magnetic_atom": 2.3}]}, "ground_state": {"method": "r²SCAN", "program": "dft", "energy_above_hull_meV_per_atom": 38}, "notes_on_the_results": {"notes": ["By their coarse meshes of k-points, the list's energies can be several meV off.", "The polarisation is averaged over about 0.1 eV, and is negative since it favours the minority spin.", "The magnetic order is undecided, since the lowest states are too close to rank with confidence. One of them has opposed spins and no net moment, and the values are for another. DFT often gives a metal weak moments that the real one lacks, so this one's may not be real.", "This is the lowest state found from ten collinear starts. The list's distances and energies, per Pd or Pt atom, are from rougher runs with fewer k-points, on the structure relaxed from parallel spins. With the full k-points, and relaxed only where that promised a gain, the best other state lies 1.3 meV per Pd or Pt atom higher.", "Its states at the Fermi level have no value with spin–orbit coupling, since the ground state and the further runs with it and without it don't all have the same net moment, which may or may not be the coupling's doing.", "The moments vanish in a run with spin–orbit coupling, so the magnetic order that is given may exist only without it."]}}